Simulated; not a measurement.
{"formula": "KMgZnBr5", "space_group": "C2/c", "property": "effective masses", "method": {"name": "r²SCAN+rVV10 without spin–orbit coupling or phonons, as the bare bands' conductivity masses, averaged over each edge's carriers at 300 K", "program": "The DFT code and BoltzTraP2 26.3.1", "known_error": "In our tests against HSE06 with spin–orbit coupling, r²SCAN's mean masses were 8% off for the electrons of 12 semiconductors and 13% off for the holes of nine, which were mostly too light."}, "notes": ["A carrier's mass is the harmonic mean over directions.", "The distance to the next band is the least at one k-point, among the states within 0.1 eV of the edge.", "The remaining notes are on the crystal's structure and ground state.", "The gap of a halide in r²SCAN+rVV10 is typically 25 to 35% too narrow, by our tests."], "structure": {"cell": {"a": 8.996, "b": 11.885, "c": 9.555, "beta": 112.12}, "sites": [["K", "4e", 0, 0.3493, 0.25], ["Mg", "4a", 0, 0, 0], ["Zn", "4e", 0, 0.6857, 0.25], ["Br", "4e", 0, 0.0779, 0.25], ["Br", "8f", 0.1213, 0.2041, 0.6115], ["Br", "8f", 0.1885, 0.4296, 0.9468]], "relaxed_in": "r²SCAN+rVV10", "starting_structure": "a calculated one from the Alexandria database"}, "values": {"electron_mass_mₑ": 0.35, "electron_masses_by_direction_mₑ": {"at 3° from the normal to the ab plane": 0.32, "along b": 0.34, "at 3° from a": 0.38}, "electron_density_of_states_mass_mₑ": 0.34, "effective_density_of_conduction_states_at_300_K_per_cm3": 5e+18, "conduction_bottom_at": "Γ", "distance_to_the_next_conduction_band_eV": 0.7, "hole_mass_mₑ": 2.5, "hole_masses_by_direction_mₑ": {"at 9° from [101]": 1.1, "along b": 4.7, "at 13° from [10−1]": 8.0}, "hole_density_of_states_mass_mₑ": 4.1, "effective_density_of_valence_states_at_300_K_per_cm3": 2.1e+20, "valence_top_at": "Γ", "distance_to_the_next_valence_band_eV": 0.0}, "ground_state": {"method": "r²SCAN+rVV10", "program": "dft", "energy_above_hull_meV_per_atom": 26, "magnetic_order": "none"}, "run_times": {"this_property": ["r²SCAN+rVV10 single point with band energies, 6 runs (16 atoms, 3×3×3 k-mesh): from 10 s (bands at 39 k-points) to 33 s (bands at 320 k-points) on 16 vCPUs (Intel Xeon), summing to 2.2 min.", "BoltzTraP2, band interpolation and Boltzmann transport (16 atoms, 9 bands, 546 irreducible k-points): 22 s on 4 vCPUs (AMD EPYC).", "Together these used 36 vCPU-minutes."]}}